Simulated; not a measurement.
{"formula": "In2SeS", "space_group": "P3m1", "property": "orbital make-up of the electronic states", "method": {"name": "r²SCAN+rVV10, with Löwdin's projections of the states", "program": "our DFT code", "known_error": "In our tests on 61 crystals, our DFT code and VASP agreed within 0.05 eV on a centre and 1 point on a share nine times in ten, but another choice of orbitals often changes a share by 10 to 60% of itself, and typically moves a centre by 0.1 eV, or by 0.3 for an early metal's d and 0.7 for a metal's p."}, "notes": ["Our DFT code projects the states on free atoms' orbitals, made orthogonal by Löwdin's method, and our own script averages over energy, so counts and shares are approximate.", "A shell's centre is the mean energy of the middle 80% of its filled states, over all its element's atoms, and its marks are the means around their 10% and 90% points. Its count includes its share of the bonds, so a formally empty shell has one too.", "Energies are from the valence-band top, and states are counted down to −17 eV. A shell may have gaps between its marks, so its centre is a mean and needn't be a level. Weight in a distant band can pull a mark far out, and the centre too.", "The shares of the highest filled and the lowest empty state are means over any states that are degenerate with them. Those within 0.3 eV can differ, since a flatter band nearby can outweigh that state.", "The rest of the states lies in shells that aren't named, such as most elements' outer s, or in no orbital, as between the atoms.", "These states are calculated without spin–orbit coupling, which would split In 5p and Se 4p."], "caution": "The crystal's structure or ground state is in some doubt; see the notes after the results.", "structure": {"cell": {"a": 4.01, "c": 9.244}, "sites": [["In", "1a", 0, 0, 0], ["In", "1b", "1/3", "2/3", 0.4262], ["Se", "1a", 0, 0, 0.5609], ["S", "1b", "1/3", "2/3", 0.1664]], "relaxed_in": "r²SCAN+rVV10", "starting_structure": "a calculated one from the Alexandria database"}, "values": {"filled_shells": {"In 5s": {"electrons_per_atom": 1.3, "centre_eV": -4.29, "lower_mark_eV": -9.2, "upper_mark_eV": -0.6}, "In 5p": {"electrons_per_atom": 1.4, "centre_eV": null, "lower_mark_eV": null, "upper_mark_eV": -0.8}, "Se 4p": {"electrons_per_atom": 4.5, "centre_eV": -3.43, "lower_mark_eV": -6.1, "upper_mark_eV": -2.1}, "S 3p": {"electrons_per_atom": 4.6, "centre_eV": -3.05, "lower_mark_eV": -5.6, "upper_mark_eV": -1.1}}, "shares_within_0.3_eV_of_the_valence_band_top_percent": {"In 5s": 45, "S 3p": 26, "In 5p": 20, "Se 4p": 6, "the rest": 2}, "shares_within_0.3_eV_of_the_conduction_band_bottom_percent": {"In 5s": 35, "In 5p": 24, "Se 4p": 17, "S 3p": 7, "the rest": 17}, "shares_of_the_highest_filled_state_percent": {"In 5s": 47, "S 3p": 28, "In 5p": 17, "Se 4p": 8, "the rest": 1}, "shares_of_the_lowest_empty_state_percent": {"In 5s": 36, "In 5p": 25, "Se 4p": 14, "S 3p": 6, "the rest": 18}}, "ground_state": {"method": "r²SCAN+rVV10", "program": "our DFT code", "energy_above_hull_meV_per_atom": 159, "magnetic_order": "none"}, "notes_on_the_results": {"notes": ["Part of In 5p lies far down, among the s bands, which pull its lower mark down to −13.3 eV, and can pull its centre too, which comes out at −4.92 eV, so neither is given as a value.", "The remaining notes are on the crystal's structure and ground state.", "At its size, the gap in r²SCAN+rVV10 is typically 20 to 40% too narrow, by our tests, and can be under half the real one."]}, "run_times": {"this_property": ["Our DFT code, r²SCAN+rVV10 single point with density of states (4 atoms, 324 k-points, 1,536-point k-mesh for the density of states): 9 s on 16 vCPUs (AMD EPYC)."]}}